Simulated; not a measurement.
{"material": "amorphous SiO₂/largely crystalline HfO₂ with an oxide layer of 75% Al and 25% Y", "family": "dipole layers between amorphous silica and largely crystalline hafnia", "design": {"dopant": "Al", "codopant": "Y", "share": 25}, "added_cations_1e14_per_cm2": {"Al": 5.44, "Y": 1.81}, "method": "Learned potentials made this structure. NEP89 quenched the two films, and PET-MAD relaxed them, and then, with every mass set to 25 u, melted the middle of the stack at 5000 K, held it at 3200 K for 4.5 ps, cooled it to 1400 K in 9 ps and then to 100 K, and relaxed it. r²SCAN at 500 eV (PAW, Γ point, dipole correction) then relaxed it for up to 12 steps, towards 0.12 eV/Å. Atoms tagged 0 stayed where the potentials put them, and those tagged 2 moved as one body. The undoped stacks' and crystalline oxides' values were calculated beforehand in the DFT code, with the same PAW files. A threshold shift is the vacuum step of a blank, which is the same stack with a layer of HfO₂, less this stack's.", "check_against_measurements": "This method missed its check: for six elements, differences between mean shifts were 0.32 V off, where 0.25 was allowed and predicting no change gives 0.44. That supports a large change's direction, and not its size. The other quantities are unchecked. Measured with Al alone, in other stacks: +40 mV for each 10¹⁴/cm² (Suarez-Segovia et al., IEEE Electron Device Letters), and +0.12 V for 0.56 nm of its oxide (Zheng et al., IEEE Transactions on Electron Devices, 2022). Measured with Y alone, in other stacks: −0.14 V for 0.1 nm of its oxide, and −0.22 V for 0.7 nm (Zheng et al., IEEE Transactions on Electron Devices, 2022).", "limits": "There is no silicon channel, gate metal or fixed charge, and the layer was put at the interface by hand. The potentials have no explicit long-range electrostatics. PET-MAD's energies favour large dipoles more than r²SCAN's do, so it probably exaggerates differences between layers. The slab's free faces can set its gap. The melt's height is fixed by an assumed volume for each oxide, which the added thickness mostly repeats.", "note": "This is one small glass. Its step scatters from glass to glass by 0.6 to 1.2 V, depending on the layer, so only the mean of many is a prediction. A state's shares are as the DFT code divides it among the atoms, and another division would give other shares.", "zero_of_the_shifts": "The blank only adds HfO₂ to HfO₂, which should shift nothing, yet its vacuum step lies 0.26 ± 0.05 V from that of the stack with no layer, for an unknown cause. So the zero of these shifts is unsure by about that much, and those from the blank were mostly more negative than the measured ones. This layer's mean shift is negative from the blank and positive from the stack with no layer, so the calculation doesn't show which way it moves a threshold.", "threshold_shift_of_all_cells_V": {"mean": -0.074, "standard_error": 0.081, "cells": 128, "mean_from_the_stack_with_no_layer": 0.19}, "r2SCAN": {"vacuum_step_hafnia_less_silica_eV": -1.802, "slab_gap_eV": 4.058, "highest_filled_state_shares": {"O": 0.95, "Si": 0.01, "Hf": 0.01, "Y": 0.0, "Al": 0.03}, "lowest_empty_state_shares": {"O": 0.48, "Si": 0.0, "Hf": 0.44, "Y": 0.06, "Al": 0.01}, "threshold_shift_V": 0.748, "largest_force_left_eV_per_angstrom": 0.106, "dopants": {"Al": {"effective_coordination_number": 3.84, "oxygen_bond_angstrom": 1.774, "share_of_its_oxygens_on_Si": 0.26, "share_of_its_oxygens_on_Hf": 0.63}, "Y": {"effective_coordination_number": 4.44, "oxygen_bond_angstrom": 2.196, "share_of_its_oxygens_on_Si": 0.0, "share_of_its_oxygens_on_Hf": 1.0}}, "Si_O_Si_bridges": 43, "oxygens_on_one_Si": 10, "O_O_bonds": 0}, "structure_from_the_learned_potentials": {"cell_angstrom": [10.5, 10.5, 29.0], "elements": "O Si O O O Si Si Si Si O O Si O O Si O O Si O O O Si O O O O O Si Si Si O O O O O Si O Si O Si O O O Si Si O O O Si Si O O Si O Si O O O O O O Si O O Si O O O O O O Si Hf O O Hf O Hf O Hf O O Hf O Hf O O O O O Hf Hf Hf O O Hf O O O Hf O Hf O Hf O O O O Hf Hf Hf Hf O Hf O O O Hf O O O O O Hf O Hf O O O O Hf O O O O Hf O O O O O Hf O O O Y O Al O Al O O Y O O O O O Al O Al O Al Al", "tags": "00010110100001111010110111100011010001011100000110011110100001100101011122221121112222111111222122112222111122111222211221212211111221112122221111111111111111111111", "positions_angstrom": [[9.705, 2.914, 5.459], [5.353, 4.503, 6.87], [2.316, 9.972, 5.984], [5.641, 3.87, 10.834], [0.91, 6.389, 7.799], [8.904, 8.028, 13.432], [3.842, 1.527, 13.701], [0.956, 6.766, 6.2], [2.695, 7.235, 11.563], [6.154, 0.969, 8.065], [7.594, 1.298, 5.897], [10.492, 2.656, 8.609], [0.578, 3.699, 7.514], [9.337, 6.073, 10.231], [4.462, 2.805, 11.21], [1.768, 7.334, 10.218], [2.092, 10.192, 10.552], [9.18, 1.547, 6.236], [5.521, 9.88, 9.976], [6.654, 5.392, 6.49], [0.376, 4.334, 11.819], [2.223, 10.046, 12.186], [1.204, 1.643, 8.987], [1.046, 0.235, 12.99], [8.058, 8.249, 14.864], [4.844, 2.351, 12.709], [8.18, 4.276, 11.762], [7.882, 5.614, 7.496], [3.874, 9.891, 6.52], [2.011, 6.292, 8.985], [10.296, 7.631, 14.174], [6.635, 6.214, 10.347], [5.508, 2.968, 6.353], [2.334, 5.81, 12.284], [10.183, 0.298, 5.886], [0.75, 9.684, 6.449], [4.953, 0.424, 5.818], [8.076, 7.019, 9.788], [9.308, 1.839, 7.834], [1.914, 4.568, 11.331], [10.05, 0.093, 10.382], [2.937, 3.34, 11.451], [0.666, 5.363, 5.377], [6.073, 1.426, 6.5], [3.725, 6.947, 6.682], [9.153, 5.271, 6.651], [5.13, 4.514, 8.491], [1.991, 4.859, 9.719], [9.496, 4.541, 10.918], [10.303, 4.247, 6.192], [4.221, 5.457, 6.225], [9.784, 3.408, 9.812], [0.909, 0.093, 9.485], [7.571, 0.379, 11.253], [6.284, 4.702, 9.629], [3.804, 10.355, 8.084], [9.453, 1.614, 12.582], [2.442, 7.147, 5.746], [4.506, 8.368, 6.445], [0.769, 9.697, 8.082], [0.193, 8.203, 5.983], [6.768, 9.512, 10.936], [6.267, 8.631, 12.176], [7.91, 7.113, 8.146], [4.909, 0.551, 9.034], [2.326, 8.454, 12.557], [7.689, 4.542, 8.717], [4.39, 1.747, 9.986], [3.37, 6.848, 8.279], [3.582, 0.174, 12.819], [8.213, 6.768, 12.704], [9.134, 0.278, 11.735], [0.979, 6.495, 23.184], [0.97, 2.493, 21.616], [0.978, 5.018, 21.8], [4.477, 1.241, 23.197], [9.928, 1.746, 18.439], [3.666, 1.609, 16.758], [2.728, 5.344, 23.617], [1.032, 2.045, 19.555], [0.148, 9.08, 17.443], [7.938, 3.861, 17.48], [6.226, 3.904, 22.09], [6.228, 0.092, 23.623], [0.975, 1.238, 23.196], [7.974, 10.271, 21.802], [6.488, 9.93, 16.594], [7.35, 1.05, 18.988], [2.394, 0.005, 16.342], [2.2, 3.895, 19.873], [8.156, 2.756, 19.239], [6.024, 10.278, 18.436], [7.977, 6.494, 23.187], [4.473, 7.742, 21.609], [0.977, 10.273, 21.795], [5.98, 4.779, 17.998], [2.725, 2.534, 23.571], [7.972, 2.494, 21.611], [2.817, 8.43, 19.857], [0.588, 0.517, 17.118], [6.229, 7.784, 23.564], [7.976, 1.242, 23.195], [4.478, 10.269, 21.808], [2.727, 3.902, 22.095], [9.97, 3.856, 19.9], [7.896, 4.395, 14.641], [8.121, 7.746, 17.374], [5.961, 5.875, 16.258], [6.226, 9.156, 22.092], [9.726, 9.158, 22.081], [6.49, 8.039, 16.137], [1.376, 5.257, 15.775], [4.864, 7.735, 14.853], [4.477, 6.489, 23.192], [2.72, 7.787, 23.562], [9.719, 2.538, 23.573], [7.972, 7.744, 21.602], [0.872, 8.586, 19.358], [4.673, 8.308, 17.599], [9.728, 5.349, 23.614], [4.476, 5.018, 21.801], [6.496, 3.77, 19.756], [9.727, 7.789, 23.552], [4.6, 7.458, 19.436], [4.473, 2.49, 21.612], [2.725, 9.155, 22.087], [1.354, 0.148, 19.186], [0.093, 3.664, 15.227], [1.547, 4.897, 17.732], [6.144, 8.884, 19.908], [9.809, 7.697, 16.122], [9.728, 0.094, 23.612], [6.227, 5.342, 23.615], [9.605, 9.061, 20.037], [0.054, 6.647, 19.244], [0.379, 1.888, 13.939], [2.722, 0.092, 23.616], [9.814, 5.753, 16.383], [7.976, 5.021, 21.799], [0.979, 7.743, 21.598], [6.224, 2.535, 23.566], [9.725, 3.906, 22.096], [6.396, 6.381, 19.106], [1.938, 2.279, 17.716], [7.904, 8.535, 10.213], [3.151, 8.502, 15.888], [4.057, 5.625, 18.756], [4.896, 5.928, 14.793], [4.229, 7.101, 11.201], [3.077, 4.231, 18.344], [9.132, 9.375, 12.592], [3.269, 5.357, 15.184], [8.321, 7.297, 19.474], [4.396, 0.786, 18.321], [4.383, 3.47, 17.439], [1.441, 7.24, 16.142], [5.832, 5.734, 13.241], [2.443, 2.249, 14.189], [0.722, 5.051, 19.386], [4.636, 1.241, 15.081], [8.955, 4.262, 15.938], [10.186, 0.885, 15.458], [5.765, 6.995, 11.945], [7.588, 5.144, 13.163]]}, "structure_after_r2SCAN": {"cell_angstrom": [10.5, 10.5, 29.0], "elements": "O Si O O O Si Si Si Si O O Si O O Si O O Si O O O Si O O O O O Si Si Si O O O O O Si O Si O Si O O O Si Si O O O Si Si O O Si O Si O O O O O O Si O O Si O O O O O O Si Hf O O Hf O Hf O Hf O O Hf O Hf O O O O O Hf Hf Hf O O Hf O O O Hf O Hf O Hf O O O O Hf Hf Hf Hf O Hf O O O Hf O O O O O Hf O Hf O O O O Hf O O O O Hf O O O O O Hf O O O Y O Al O Al O O Y O O O O O Al O Al O Al Al", "tags": "00010110100001111010110111100011010001011100000110011110100001100101011122221121112222111111222122112222111122111222211221212211111221112122221111111111111111111111", "positions_angstrom": [[9.705, 2.914, 5.459], [5.353, 4.503, 6.87], [2.316, 9.972, 5.984], [5.633, 3.913, 10.823], [0.91, 6.389, 7.799], [9.114, 7.96, 13.3], [4.036, 1.442, 13.622], [0.956, 6.766, 6.2], [2.758, 7.179, 11.563], [6.154, 0.969, 8.065], [7.594, 1.298, 5.897], [10.492, 2.656, 8.609], [0.578, 3.699, 7.514], [9.378, 6.077, 10.185], [4.481, 2.822, 11.176], [1.796, 7.308, 10.245], [2.154, 10.157, 10.483], [9.18, 1.547, 6.236], [5.541, 9.906, 9.996], [6.654, 5.392, 6.49], [0.394, 4.341, 11.798], [2.37, 10.011, 12.101], [1.204, 1.643, 8.987], [1.214, 0.204, 12.926], [8.359, 8.202, 14.759], [4.949, 2.353, 12.639], [8.209, 4.245, 11.696], [7.882, 5.614, 7.496], [3.874, 9.891, 6.52], [2.011, 6.292, 8.985], [10.526, 7.501, 13.952], [6.672, 6.222, 10.326], [5.508, 2.968, 6.353], [2.349, 5.779, 12.316], [10.183, 0.298, 5.886], [0.75, 9.684, 6.449], [4.953, 0.424, 5.818], [8.106, 7.029, 9.776], [9.308, 1.839, 7.834], [1.934, 4.557, 11.326], [10.086, 0.106, 10.356], [2.948, 3.32, 11.469], [0.666, 5.363, 5.377], [6.073, 1.426, 6.5], [3.725, 6.947, 6.682], [9.153, 5.271, 6.651], [5.13, 4.514, 8.491], [2.018, 4.855, 9.719], [9.529, 4.554, 10.882], [10.303, 4.247, 6.192], [4.221, 5.457, 6.225], [9.796, 3.406, 9.803], [0.94, 0.09, 9.465], [7.619, 0.354, 11.3], [6.29, 4.718, 9.616], [3.804, 10.355, 8.084], [9.568, 1.569, 12.6], [2.442, 7.147, 5.746], [4.506, 8.368, 6.445], [0.769, 9.697, 8.082], [0.193, 8.203, 5.983], [6.794, 9.511, 10.939], [6.284, 8.601, 12.152], [7.91, 7.113, 8.146], [4.909, 0.551, 9.034], [2.483, 8.439, 12.525], [7.689, 4.542, 8.717], [4.387, 1.767, 9.956], [3.37, 6.848, 8.279], [3.748, 0.143, 12.682], [8.322, 6.754, 12.597], [9.197, 0.265, 11.72], [1.473, 6.412, 23.034], [1.465, 2.41, 21.466], [1.473, 4.936, 21.651], [4.971, 1.158, 23.047], [10.286, 1.606, 18.385], [3.964, 1.589, 16.59], [3.223, 5.262, 23.467], [1.457, 1.979, 19.394], [0.602, 8.926, 17.3], [8.325, 3.807, 17.382], [6.721, 3.822, 21.94], [6.723, 0.01, 23.473], [1.47, 1.155, 23.046], [8.469, 10.189, 21.652], [6.894, 9.895, 16.495], [7.653, 1.031, 18.859], [2.716, -0.059, 16.214], [2.653, 3.829, 19.702], [8.572, 2.668, 19.134], [6.341, 10.246, 18.299], [8.472, 6.411, 23.037], [4.968, 7.659, 21.459], [1.471, 10.19, 21.645], [6.388, 4.695, 17.917], [3.22, 2.452, 23.421], [8.466, 2.412, 21.461], [3.293, 8.402, 19.739], [0.917, 0.404, 17.019], [6.724, 7.701, 23.414], [8.47, 1.16, 23.045], [4.972, 10.186, 21.658], [3.221, 3.82, 21.945], [10.43, 3.775, 19.753], [8.168, 4.44, 14.576], [8.514, 7.687, 17.223], [6.309, 5.825, 16.207], [6.721, 9.073, 21.942], [10.22, 9.076, 21.931], [6.836, 7.998, 16.061], [1.715, 5.156, 15.608], [5.179, 7.656, 14.803], [4.972, 6.406, 23.042], [3.215, 7.704, 23.412], [10.214, 2.456, 23.423], [8.467, 7.661, 21.452], [1.344, 8.505, 19.224], [5.078, 8.29, 17.502], [10.222, 5.267, 23.465], [4.97, 4.935, 21.652], [6.927, 3.713, 19.672], [10.222, 7.707, 23.402], [5.074, 7.405, 19.322], [4.968, 2.408, 21.462], [3.22, 9.072, 21.937], [1.773, 0.073, 19.035], [0.355, 3.594, 15.118], [1.952, 4.864, 17.579], [6.622, 8.833, 19.753], [10.163, 7.631, 15.932], [10.222, 0.012, 23.462], [6.722, 5.26, 23.465], [10.087, 9.001, 19.894], [0.496, 6.575, 19.121], [0.555, 1.804, 13.896], [3.217, 0.01, 23.466], [10.177, 5.704, 16.27], [8.471, 4.939, 21.649], [1.474, 7.661, 21.448], [6.718, 2.453, 23.416], [10.219, 3.824, 21.946], [6.842, 6.309, 19.002], [2.219, 2.211, 17.519], [7.925, 8.545, 10.196], [3.474, 8.468, 15.785], [4.478, 5.601, 18.634], [5.206, 5.849, 14.785], [4.282, 6.973, 11.194], [3.498, 4.241, 18.181], [9.289, 9.336, 12.513], [3.63, 5.178, 15.145], [8.76, 7.273, 19.311], [4.7, 0.731, 18.127], [4.775, 3.406, 17.328], [1.79, 7.146, 15.841], [5.998, 5.672, 13.187], [2.664, 2.133, 14.221], [1.156, 4.978, 19.233], [4.922, 1.109, 14.932], [9.265, 4.243, 15.831], [10.424, 0.772, 15.409], [5.83, 6.952, 11.923], [7.738, 5.136, 13.104]]}, "run_times": ["melt and quench of 2 cells with the learned potential PET-MAD, 64 runs (164 atoms): 2,008 to 5,995 s each on 4 vCPUs (AMD EPYC, Intel Xeon).", "r²SCAN relaxation, 128 runs (164 atoms): 88 to 833 s each on 16 vCPUs (AMD EPYC, Intel Xeon).", "HSE06 single point, 4 runs (164 atoms): 411 to 614 s each on 16 vCPUs (AMD EPYC)."]}